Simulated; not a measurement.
{"formula": "RbGe", "space_group": "P-43n", "property": "electric field gradients and quadrupole couplings", "method": {"name": "r²SCAN", "program": "dft", "known_error": "In our tests on 74 crystals, 83 quadrupole couplings of various elements lay typically 10% from the measured ones, and within 25% four times in five, though small ones can be far off."}, "notes": ["The gradients are for atoms at rest. Vzz is the tensor's principal value of largest size. A coupling is the size of eQVzz/h, for the isotope's tabulated quadrupole moment Q (Stone, IAEA, INDC(NDS)-0833, 2021). A site's number counts its element's sites in the structure's order.", "The remaining notes are on the crystal's structure and ground state.", "The gap in r²SCAN is typically 20 to 30% too narrow, by our tests."], "caution": "Some of these results are doubtful; see the notes after them.", "structure": {"cell": {"a": 13.243}, "sites": [["Rb", "8e", 0.1667, 0.1667, 0.1667], ["Rb", "24i", 0.0649, 0.1399, 0.6635], ["Ge", "8e", 0.4316, 0.4316, 0.4316], ["Ge", "24i", 0.0629, 0.4254, 0.6825]], "relaxed_in": "r²SCAN", "starting_structure": "a measured one from the Crystallography Open Database"}, "values": {"sites": {"Rb1": {"Vzz_1e21_V_per_m2": -2.55, "asymmetry": 0.0, "Vzz_axis": "along ⟨111⟩", "isotope": "87Rb", "quadrupole_coupling_size_MHz": 8.23, "highest_NQR_line_MHz": 4.11}, "Rb2": {"Vzz_1e21_V_per_m2": -3.06, "asymmetry": 0.62, "Vzz_axis": "at 24° to its shortest bond (to Ge)", "isotope": "87Rb", "quadrupole_coupling_size_MHz": 9.89, "highest_NQR_line_MHz": 5.25}, "Ge1": {"Vzz_1e21_V_per_m2": 0.98, "asymmetry": 0.0, "isotope": "73Ge", "quadrupole_coupling_size_MHz": 4.62, "highest_NQR_line_MHz": 0.77}, "Ge2": {"Vzz_1e21_V_per_m2": -2.21, "asymmetry": 0.98, "isotope": "73Ge", "quadrupole_coupling_size_MHz": 10.5, "highest_NQR_line_MHz": 1.6}}}, "ground_state": {"method": "r²SCAN", "program": "dft", "energy_above_hull_meV_per_atom": 0, "magnetic_order": "none"}, "notes_on_the_results": {"notes": ["Where the asymmetry is near 1, Vzz's sign and axis say little."]}, "run_times": {"this_property": ["r²SCAN single point with electric field gradients (64 atoms, 3×3×3 k-mesh): 1.9 min on 16 vCPUs (Intel Xeon)."]}}